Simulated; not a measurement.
{"formula": "AgRhO2", "space_group": "R-3m", "property": "point defect", "of": {"defect": "Sr on Ag's site"}, "method": {"name": "r²SCAN supercell at one k-point, searched from several starting structures in PBEsol, corrected for its size, and set against HSE06's band edges", "program": "VASP 6.6.1, with our DFT code for the band edges and the permittivity, and pydefect 0.10.1 for the correction", "known_error": "Twenty donors' levels were 0.15 eV from measured ones on average, but the seven deeper than 0.1 eV were 0.4 off and the worst 1.4; formation energies were 0.5 eV off for Schottky and Frenkel pairs, nearly all in halides, and a like calculation of neutral oxygen vacancies was 0.8 eV off."}, "notes": ["Charges from +1 to −1 were calculated, in a supercell of 72 atoms whose images lie 9.9 Å apart. There, at one mean-value k-point, away from Γ, VASP relaxed eight defect structures with PBEsol, and then, with r²SCAN, the best at each charge that the defect held. A relaxation stops, often at its first step in the second functional, once it is predicted to gain under 4 meV more in the first or 8 meV in the second, and that gain is counted. One that runs out of steps may have up to 50 meV left. The size correction (after Kumagai and Oba) uses a static permittivity of 11.8 to 12.4 by axis.", "O₂ is taken as no richer than at 1000 K and 1 bar, and all else is at 0 K.", "Only the nearest neighbours are listed, so longer bonds may be left out.", "The remaining notes are on the crystal's structure and ground state.", "r²SCAN puts Cu's and Ag's filled d levels too high, so such a compound's gap is typically 0.8 to 1.5 eV too narrow, and can close."], "structure": {"cell": {"a": 3.075, "c": 18.684}, "sites": [["Ag", "3a", 0, 0, 0], ["Rh", "3b", 0, 0, 0.5], ["O", "6c", 0, 0, 0.1126]], "relaxed_in": "r²SCAN", "starting_structure": "a calculated one from the Materials Project"}, "values": {"host_band_gap_eV": 2.11, "stable_charges": [1, 0], "further_charges_may_be_stable": true, "transition_levels": [{"charges": "+1/0", "above_valence_band_eV": 2.06, "below_conduction_band_eV": 0.04, "kind": "shallow donor"}], "formation_energy_with_fermi_level_at_valence_band_top_eV": {"+1": 2.02, "0": 4.08}, "formation_energy_with_fermi_level_in_mid_gap_eV": 3.07, "growth_for_these_energies": {"favours_the_defect": "most", "chemical_potentials_from_elements_at_0_K_eV": {"Sr": -6.0, "Ag": 0.0}, "in_equilibrium_with": ["elemental Ag", "solid Sr₃Rh₁₆O₃₂ from the Materials Project"]}}, "ground_state": {"method": "r²SCAN", "program": "our DFT code", "energy_above_hull_meV_per_atom": 0, "magnetic_order": "none"}, "notes_on_the_results": {"notes": ["Aligned by the mean electrostatic potential, HSE06's valence-band top lies 0.87 eV below r²SCAN's, and its conduction-band bottom 0.42 eV above r²SCAN's, whose gap is 0.82 eV with the supercell's settings. Unless it is said below, a deep level stays put while those edges move, so its depth changes by that edge's shift.", "The level (+1/0) is shallow: no deeper state of its electron was found by a search that began in PBEsol, and a hydrogen-like model with a calculated band mass of 0.47 free-electron masses binds it by roughly 0.044 eV.", "At a charge of +1, it has 2 O at 2.27 Å, where Ag had 2 O at 2.10 Å, and lies 0.5 Å off the site.", "This method can miss carriers that trap themselves on low-spin Co in its oxides, so it may miss one on Rh here, and a shallow level may in truth be deep. At a charge of −1 the extra electrons spread widely from each of the search's usual starting structures that settled in PBEsol, whose conduction band lies too low. So two distorted starting structures were relaxed again at a k-point where that band lies 0.37 eV higher. None gave a settled structure with those electrons localised in the gap. A DX centre isn't ruled out."]}, "run_times": {"this_property": ["Our DFT code, r²SCAN single point (4 atoms, 256 k-points): 4 s on 4 vCPUs (AMD EPYC).", "Our DFT code, HSE06 single point with band energies (4 atoms, 432 k-points, bands at 4 k-points): 52 s on 16 vCPUs (AMD EPYC).", "Our DFT code, r²SCAN single point with band energies (4 atoms, 432 k-points, bands at 4 k-points): 4 s on 4 vCPUs (AMD EPYC).", "Our DFT code, r²SCAN DFPT Γ-point phonons, permittivity and Born charges with their ground state (4 atoms, 400 k-points, further k-points of its own for the field's response): 33 s on 4 vCPUs (Intel Xeon).", "pydefect, finite-size charge corrections, 6 runs: 3 s each on 4 vCPUs (AMD EPYC), summing to 18 s.", "Its runs, timed or not, include those on the perfect crystal, and any on an element, but not those behind its hull of competing phases."]}}